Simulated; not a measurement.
{"formula": "C9H14O4S", "space_group": "P-1", "property": "Bader charges", "method": {"name": "r²SCAN+rVV10, with Bader's analysis of the density", "program": "our DFT code", "known_error": "In our tests on over 100 crystals, our DFT code's and VASP's mean charges of an element differed by 0.01 e in the median, and by about 0.3 e at most, in perchlorates, where our DFT code's match a calculation with all the electrons."}, "notes": ["Sites are numbered by element in the order of the structure's list, and are given only where an element's atoms differ by 0.05 e or more.", "A Bader charge is not an oxidation state: in a salt it's usually smaller, and in an alloy it also counts how the atoms share the space.", "Our own script averages the atoms' charges, and gives any maximum of the density on a bond between two like atoms of a non-metal or metalloid to those atoms.", "The remaining notes are on the crystal's structure and ground state.", "In a crystal of molecules, the gap in r²SCAN+rVV10 was typically 35 to 45% narrower than by G₀W₀ in our tests."], "values": {"mean_charges_e": {"C": 0.11, "H": 0.07, "O": -1.3, "S": 3.26}, "charges_of_unlike_sites_e": {"C1": -0.02, "C2": -0.06, "C3": 0.03, "C4": -0.21, "C5": 0.4, "C6": -0.03, "C7": 1.05, "C8": -0.11, "C9": -0.02, "H1": 0.03, "H2": 0.08, "H3": 0.02, "H4": 0.08, "H5": 0.03, "H6": 0.12, "H7": 0.11, "H8": 0.02, "H9": 0.09, "H10": 0.1, "H11": 0.07, "H12": 0.06, "H13": 0.0, "H14": 0.11, "O1": -1.23, "O2": -1.39, "O3": -1.38, "O4": -1.21}, "mean_basin_volumes_Å3": {"C": 8.8, "H": 6.2, "O": 16.5, "S": 5.3}}, "structure": {"cell": {"a": 5.714, "b": 7.597, "c": 11.883, "alpha": 84.86, "beta": 78.42, "gamma": 71.21}, "sites": [["C", "2i", 0.0352, 0.2644, 0.1147], ["C", "2i", 0.0826, 0.1506, 0.7926], ["C", "2i", 0.2285, 0.7414, 0.8303], ["C", "2i", 0.2531, 0.7164, 0.4505], ["C", "2i", 0.2544, 0.8312, 0.708], ["C", "2i", 0.2873, 0.0184, 0.7154], ["C", "2i", 0.3068, 0.8657, 0.9016], ["C", "2i", 0.3211, 0.0379, 0.8369], ["C", "2i", 0.4154, 0.5448, 0.8314], ["H", "2i", 0.0326, 0.3173, 0.0262], ["H", "2i", 0.0898, 0.8804, 0.1722], ["H", "2i", 0.0893, 0.3584, 0.161], ["H", "2i", 0.0622, 0.2969, 0.7772], ["H", "2i", 0.1779, 0.1285, 0.1121], ["H", "2i", 0.202, 0.8545, 0.4101], ["H", "2i", 0.2458, 0.6133, 0.3942], ["H", "2i", 0.3642, 0.4548, 0.7805], ["H", "2i", 0.3936, 0.0701, 0.6418], ["H", "2i", 0.4382, 0.6792, 0.474], ["H", "2i", 0.4162, 0.7429, 0.6516], ["H", "2i", 0.4143, 0.4876, 0.9188], ["H", "2i", 0.3928, 0.4557, 0.2053], ["H", "2i", 0.4402, 0.1104, 0.8586], ["O", "2i", 0.0327, 0.8639, 0.6539], ["O", "2i", 0.0919, 0.5319, 0.6282], ["O", "2i", 0.2224, 0.2124, 0.4565], ["O", "2i", 0.359, 0.82, 0.9963], ["S", "2i", 0.0228, 0.713, 0.573]], "relaxed_in": "r²SCAN+rVV10", "starting_structure": "a measured one from the Crystallography Open Database"}, "ground_state": {"method": "r²SCAN+rVV10", "program": "our DFT code", "energy_above_hull_meV_per_atom": 199, "magnetic_order": "none"}, "notes_on_the_results": {"notes": ["The remaining notes are on the crystal's structure and ground state.", "Its volume ends 8% smaller than in the measured structure from which it began. The calculation leaves out thermal and zero-point expansion."]}, "run_times": {"this_property": ["Our DFT code, r²SCAN+rVV10 single point with Bader charges (56 atoms, 100 k-points): 28 s on 16 vCPUs (AMD EPYC)."]}}